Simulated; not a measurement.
{"step": "MoO2I2* → MoOI2* + O*", "face": "tetragonal MoSi₂(112)", "about": "Part of a network of reactions for the thermal atomic layer deposition of MoSi2 on itself. The slab was cut from the crystal at rev-vdW-DF2's lattice (a = 3.215, c = 7.867 Å), and is 8.3 Å thick, with its lowest 57% of atoms held and Si outermost. In rev-vdW-DF2 it had the lowest surface energy of 19 endings of 9 low-index faces that aren't polar, each in its smallest cell, at chemical potentials midway between those of the film's equilibria with its two neighbouring solids. In rev-vdW-DF2's tests of this slab with Cl, CO and an adatom, a finer k-mesh than the energies' moved an energy of adsorption by up to 0.02 eV (1.8%), a wider cell (where the site was the same) by 0.03 eV (2.3%), and more held layers by 0.09 eV (7.4%), where the percentages are of those energies' mean size. Its outer atoms shift off their symmetric places, in patterns that lie within 0.02 eV a cell of one another. The film is taken to be this form of the crystal, though it may grow in another, or be amorphous.", "method": "Plane-wave PAW DFT in our DFT code. rev-vdW-DF2 made the structures and vibrations, from starts that learned potentials proposed, and r²SCAN+rVV10, optB88-vdW and RPBE are single points on those structures. optB88-vdW is close kin to rev-vdW-DF2, so their agreement shows little, and RPBE has no dispersion, so it binds large fragments too weakly. A star marks what is adsorbed. Each fragment is alone in its cell on a clean face, where a film that grows is crowded and rough. Energies are electronic, with no zero-point energy unless they say so. The slab is Mo24Si60, with its lowest 48 atoms held, in a cell of 1.24 nm² by 25 Å, with a dipole correction. Its k-mesh is 2×2 shifted for structures and 3×3 for energies, which are extrapolated from a Gaussian smearing of 0.2 eV. Each energy had a search for lower electronic states. rev-vdW-DF2's also tested for a magnet, and the other methods have spin only where it found one. Wavenumbers are with the slab held still, so by the reduced mass the stretch of a bond to one of its atoms is too low, by up to about half where that atom is much the lighter. Reactants and products are each at their lowest found, and apart, from runs that aren't among those timed here. For a metal complex that any cycle doses, a whole silane, H2, O2, O3 and N2O, that is only among the forms in which it lands from the gas. Free molecules and solids were relaxed in rev-vdW-DF2 too, in cells and meshes of their own, and each method has one cutoff for them and the slab. Atoms count as bonded within 1.22 times the sum of their covalent radii plus 0.1 Å, and hollows of different stacking aren't told apart.", "search": "The learned potential PET-MAD began 18 scans and 40 guesses with the bonds half made, and refined the lowest, which it also tried at 24 other places. Another learned potential climbed from 32 copies of the lowest tops. DFT tried 3 of the lowest paths, and a lower one may exist. Moves between sites and conformers are taken to be faster than the step. One calculator jumped between all these structures, which is the likely cause of any warning on its trajectory's energy.", "known_errors": ["Against 15 barriers of small molecules on Ru, Rh, Ir and NiAl, derived from measurements (three are those of functionals that match molecular beams, one of them RPBE), the mean absolute error was 0.41 eV (46% of the mean size) in rev-vdW-DF2, 0.50 (55%) in r²SCAN+rVV10, 0.35 (39%) in optB88-vdW and 0.16 (18%) in RPBE. On average rev-vdW-DF2 put the 7 from the gas 0.56 eV (77%) too low, the 5 splittings on the surface 0.29 eV (31%) too low and the 3 recombinations 0.28 eV (22%) too high. In rev-vdW-DF2, 29 differences between them of over 0.2 eV (0.87 on average) were 58% off, and 86% had the right sign. So rev-vdW-DF2 missed our pass mark (0.2 eV and 25%, with differences under 50% off and 85% right in sign). RPBE met it. Trends between faces are barely tested. No measured case had a halogen, a precursor or a large ligand, or was on Mo or a silicide.", "In all 26 whole reactions that were checked against tabulated enthalpies (of metal halides, carbonyls and RuO₄), all four methods put the way from the gaseous precursor to the film too far uphill, by a mean 1.6 to 1.9 eV a molecule (47% to 57% of the mean size). Their spread doesn't show this error, and how it's shared among the steps is unknown.", "A random 162 steps were searched again on PET-MAD alone, about three times as hard and from another seed. In rev-vdW-DF2 its top was over 0.1 eV lower (about 14% of a typical barrier) in 24, and that much higher in 11. Only 10 of the lower ones were converged saddles that lead to the products, and those were at most 0.5 eV lower.", "As a test of the program alone, VASP made r²SCAN+rVV10 single points on the same structures for 1099 steps of smaller fragments without spin. Its barriers differed from our DFT code's by a mean 0.004 eV (0.6% of their mean size), and by at most 0.03."], "outcome": "The top is a saddle that was converged on DFT's forces, with a negative curvature along its mode. DFT relaxations from its two sides gave the structures before and after it. Those could stop at 0.05 eV/Å, so either may be a shelf and no true minimum.", "top_above_the_reactants_eV": {"rev-vdW-DF2": 0.23, "r²SCAN+rVV10": 0.34, "optB88-vdW": 0.12, "RPBE": 0.21, "range": "0.22 eV, 98% of their mean size (0.22 eV without RPBE)"}, "top_above_the_free_molecule_eV": {"rev-vdW-DF2": -3.05, "r²SCAN+rVV10": -3.44, "optB88-vdW": -3.16, "RPBE": -1.23, "range": "2.21 eV, 81% of their mean size (0.39 eV without RPBE)", "signs": "agree"}, "reaction_energy_eV": {"rev-vdW-DF2": -0.68, "r²SCAN+rVV10": -0.74, "optB88-vdW": -0.66, "RPBE": -0.73, "range": "0.08 eV, 11% of their mean size (0.08 eV without RPBE)", "signs": "agree"}, "rates": {"about": "By transition-state theory, at kT/h over the highest in free energy of the top and the two sides, with no tunnelling, diffusion or count of equivalent paths. Where two fragments meet, a constant is per site, and is to be multiplied by both coverages. The adsorbate's atoms vibrate harmonically on a rigid slab, with imaginary modes and those under 50 cm⁻¹ raised to that, which understates the entropy of what is loosely bound.", "°C": [200, 300, 400], "forward": {"rev-vdW-DF2_zero_point_change_to_the_top_eV": 0.0, "rev-vdW-DF2_prefactor_over_the_top_at_300_°C_per_s": "3.2e+12", "log10_rate_constant_per_s": {"rev-vdW-DF2": [10.1, 10.5, 10.8], "r²SCAN+rVV10": [8.9, 9.5, 10.0], "optB88-vdW": [11.2, 11.5, 11.6], "RPBE": [10.2, 10.7, 10.9], "range": [2.3, 2.0, 1.6], "range_without_RPBE": [2.3, 2.0, 1.6]}}, "backward": {"rev-vdW-DF2_zero_point_change_to_the_top_eV": 0.0, "rev-vdW-DF2_prefactor_over_the_top_at_300_°C_per_s": "4.4e+12", "log10_rate_constant_per_s": {"rev-vdW-DF2": [3.0, 4.7, 5.9], "r²SCAN+rVV10": [1.2, 3.2, 4.6], "optB88-vdW": [4.4, 5.9, 6.9], "RPBE": [2.6, 4.4, 5.6], "range": [3.2, 2.7, 2.3], "range_without_RPBE": [3.2, 2.7, 2.3]}}, "from_the_gas": {"about": "Of an ideal gas that is trapped at every collision, and then either leaves or takes this step, on 15 sites a nm².", "collisions_per_site_and_s_at_10_Pa": [4100.0, 3800.0, 3500.0], "log10_chance_per_collision": {"rev-vdW-DF2": [0.0, 0.0, 0.0], "r²SCAN+rVV10": [0.0, 0.0, 0.0], "optB88-vdW": [0.0, 0.0, 0.0], "RPBE": [0.0, 0.0, 0.0], "range": [0.0, 0.0, 0.0], "range_without_RPBE": [0.0, 0.0, 0.0]}}}, "in_rev-vdW-DF2": {"apart": {"MoO2I2*": "Mo to 2 Mo and 5 Si; I to 1 Si (×2); O to 2 Si; O to 1 Mo and 1 Si", "MoOI2*": "Mo to 2 Mo and 4 Si; I to 1 Si (×2); O to 1 Mo and 1 Si", "O*": "O to 1 Mo and 2 Si"}, "along_the_path": {"before": {"eV_against_the_top_on_the_structures_mesh": -0.04, "parting_Mo1–O5_Å": 2.39, "bonded": "Mo to 1 Mo and 4 Si; I to 1 Si; O to 1 Si; O to 2 Si"}, "top": {"eV_against_the_top_on_the_structures_mesh": 0.0, "parting_Mo1–O5_Å": 2.72, "bonded": "Mo to 1 Mo and 4 Si; I to 1 Si; O to 1 Si; O to 2 Si"}, "after": {"eV_against_the_top_on_the_structures_mesh": -0.36, "parting_Mo1–O5_Å": 3.49, "bonded": "Mo to 1 Mo and 3 Si; I to 1 Si (×2); O to 1 Si; O to 2 Si"}}, "at_the_top": {"bonds_to_the_slab_Å": {"Mo1–Mo(s)": [2.5], "Mo1–Si(s)": [2.58, 2.69, 3.05, 3.19], "I3–Si(s)": [2.74], "O4–Si(s)": [1.68], "O5–Si(s)": [1.71, 1.71]}, "own_bonds_Å": {"Mo1–I2": 2.73, "Mo1–I3": 2.83, "Mo1–O4": 1.92}, "bader_charge_e": -2.62, "bader_charges_e": {"Mo1": 0.96, "I2": -0.35, "I3": -0.34, "O4": -1.29, "O5": -1.61}, "work_function_eV": {"clean": 4.58, "with_it": 4.76}, "d_band_centre_of_the_bonded_atoms_when_clean_eV": -0.28, "largest_move_of_a_slab_atom_Å": 0.81, "wavenumbers_cm-1": "77i 21 48 58 80 98 111 160 170 223 277 469 524 608 668", "structure_Å": "Mo1 0.00 0.00 1.29; I2 -2.36 0.65 2.52; I3 -0.37 -2.48 2.60; O4 1.23 1.38 1.83; O5 2.64 -0.45 0.83; Mo(s) -0.09 -0.63 -1.13; Si(s) 2.22 -1.56 -0.39; Si(s) -0.92 1.76 -0.36; Si(s) 2.29 1.20 0.54; Si(s) -1.34 -2.44 0.04"}}, "doubts": ["Some of these results are doubtful; see the notes after them."], "notes_on_the_results": {"doubts": ["MoO2I2* moves an atom of the slab by 0.82 Å, so it doesn't simply lie on the face as that was cut.", "The top moves an atom of the slab by 0.81 Å, so it doesn't simply lie on the face as that was cut."]}, "run_times": ["a search for a fragment's poses with the learned potential PET-MAD (89 atoms): 1,098 s on 16 vCPUs (AMD EPYC).", "a search for a step's saddles with the learned potential PET-MAD (89 atoms): 1,341 s on 16 vCPUs (Intel Xeon).", "rev-vdW-DF2 search for a saddle and its ends in our DFT code, with the learned potential PET-MAD choosing the steps (89 atoms): 1,527 s on 16 vCPUs (AMD EPYC).", "rev-vdW-DF2 relaxation of a slab in our DFT code (84 atoms): 23 s on 16 vCPUs (AMD EPYC).", "rev-vdW-DF2 single point on a slab in our DFT code, with a search for lower electronic states, 3 runs (84 to 89 atoms): 16 to 406 s each on 16 vCPUs (AMD EPYC, Intel Xeon).", "r²SCAN+rVV10 single point on a slab in our DFT code, with a search for lower electronic states, 2 runs (84 to 89 atoms): 92 to 118 s each on 16 vCPUs (AMD EPYC).", "optB88-vdW single point on a slab in our DFT code, with a search for lower electronic states, 2 runs (84 to 89 atoms): 29 to 66 s each on 16 vCPUs (AMD EPYC, Intel Xeon).", "RPBE single point on a slab in our DFT code, with a search for lower electronic states, 2 runs (84 to 89 atoms): 41 to 80 s each on 16 vCPUs (AMD EPYC, Intel Xeon).", "searches for saddles and their ends with a learned potential, and not DFT (89 atoms): 32 s on one shared H100.", "rev-vdW-DF2 force constants of an adsorbate by finite differences in our DFT code (89 atoms): 561 s on 16 vCPUs (AMD EPYC)."]}